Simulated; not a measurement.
{"formula": "AcH3F6", "space_group": "R3m", "property": "effective masses", "method": {"name": "r²SCAN without spin–orbit coupling or phonons, as the bare bands' conductivity masses, averaged over each edge's carriers at 300 K", "program": "The DFT code and BoltzTraP2 26.3.1"}, "notes": ["A carrier's mass is the harmonic mean over directions.", "The distance to the next band is the least at one k-point, among the states within 0.1 eV of the edge.", "The remaining notes are on the crystal's structure and ground state.", "The gap of a halide in r²SCAN is typically 25 to 35% too narrow, by our tests."], "caution": "Some of these results are doubtful; see the notes after them.", "structure": {"cell": {"a": 10.907, "c": 4.05}, "sites": [["Ac", "3a", 0, 0, 0], ["H", "9b", 0.1494, 0.8506, 0.5749], ["F", "9b", 0.0841, 0.9159, 0.4975], ["F", "9b", 0.2006, 0.7994, 0.6634]], "relaxed_in": "r²SCAN", "starting_structure": "a calculated one from the Alexandria database"}, "values": {"electron_mass_mₑ": 0.61, "electron_masses_by_direction_mₑ": {"in the ab plane": 0.6, "along c": 0.64}, "electron_density_of_states_mass_mₑ": 0.61, "effective_density_of_conduction_states_at_300_K_per_cm3": 1.2e+19, "conduction_bottom_at": "Γ", "distance_to_the_next_conduction_band_eV": 1.86, "hole_mass_mₑ": 5.9, "hole_masses_by_direction_mₑ": {"in the ab plane": 5.3, "along c": 8.0}, "hole_density_of_states_mass_mₑ": 5.5, "effective_density_of_valence_states_at_300_K_per_cm3": 3.2e+20, "valence_top_at": "Γ", "distance_to_the_next_valence_band_eV": 0.14}, "ground_state": {"method": "r²SCAN", "program": "dft", "energy_above_hull_meV_per_atom": 68, "magnetic_order": "none"}, "notes_on_the_results": {"notes": ["The remaining notes are on the crystal's structure and ground state.", "The crystal lies 68 meV per atom above another structure of this formula, one from our own calculations in space group Pm-3."], "on_the_method": {"known_error": "We have no test on bands as narrow as its holes', whose masses depend strongly on the functional, and whose real carriers often hop as small polarons, while in our tests the electrons' masses of 12 semiconductors were 8% off HSE06's."}}, "run_times": {"this_property": ["r²SCAN single point with band energies, 3 runs (10 atoms, 112 k-points): from 9 s (bands at 60 k-points) to 14 s (bands at 106 k-points) on 4 vCPUs (AMD EPYC), summing to 33 s.", "r²SCAN single point with band energies, 2 runs (10 atoms, 112 k-points, bands at 320 k-points): 8 to 17 s each on 16 vCPUs.", "BoltzTraP2, band interpolation and Boltzmann transport (10 atoms, 6 bands, 199 irreducible k-points): 6 s on 4 vCPUs (Intel Xeon).", "Together these used 9.3 vCPU-minutes."]}}